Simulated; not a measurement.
{"material": "amorphous Hf₃₉Zr₃₆La₂₅ oxide", "nominal_atomic_percent": {"Hf": 13.57, "La": 8.7, "O": 65.22, "Zr": 12.52}, "how_its_cells_were_made": "The learned potential PET-MAD-S 1.6 cooled 6 melts of about 101 atoms (starting temperature 4400 to 4500 K) at 96 to 99 K/ps, with its pressure corrected to DFT's, to 45% of their starting temperature, and then to 300 K in a few ps. VASP, in r²SCAN+rVV10 without spin, then relaxed each glass's atoms and volume at 0 K. Springs kept the hot anions from pairing. So fast a quench leaves more disorder than a real glass has, and the composition may really crystallise or unmix.", "cell": "Number 3 of 6. One cell's values scatter about the glass's.", "atoms_in_the_cell": {"Hf": 14, "La": 8, "O": 66, "Zr": 13}, "structure": {"method": "A learned potential's quench, last relaxed in r²SCAN+rVV10 by our DFT code.", "cubic_cell_side_angstrom": 11.014, "positions_angstrom": {"Hf": [[0.61, 8.98, 3.5], [1.5, 6.97, 6.28], [2.45, 6.44, 1.73], [7.14, 2.65, 10.55], [1.41, 0.37, 0.84], [3.72, 4.97, 10.15], [6.95, 8.61, 6.47], [4.68, 9.53, 1.33], [10.4, 9.6, 6.63], [8.88, 0.66, 4.73], [5.32, 7.85, 9.34], [1.34, 3.41, 0.68], [5.73, 0.03, 4.54], [3.85, 0.44, 9.99]], "La": [[1.21, 8.57, 9.76], [10.5, 0.97, 9.05], [2.16, 2.78, 7.48], [9.87, 3.64, 6.3], [10.02, 6.05, 1.53], [8.52, 8.69, 10.17], [4.43, 2.47, 2.05], [3.24, 10.12, 6.88]], "O": [[3.14, 3.09, 4.15], [3.67, 7.95, 2.25], [0.65, 2.82, 4.9], [1.69, 0.12, 9.51], [8.46, 2.66, 4.91], [10.68, 4.39, 0.09], [8.96, 8.13, 6.62], [8.06, 7.21, 1.01], [5.96, 4.29, 6.46], [1.92, 0.8, 6.07], [8.19, 9.85, 1.56], [5.97, 8.79, 0.06], [5.65, 1.11, 6.23], [8.66, 5.1, 3.51], [6.08, 6.87, 7.28], [1.85, 2.05, 2.17], [4.03, 9.44, 9.08], [10.38, 10.29, 4.56], [7.6, 10.18, 5.3], [6.19, 3.76, 3.26], [9.73, 0.62, 6.65], [2.46, 4.94, 6.27], [5.72, 1.54, 9.6], [4.92, 0.41, 0.85], [5.51, 3.98, 10.91], [7.34, 3.36, 8.56], [7.37, 1.82, 1.33], [7.07, 1.08, 3.64], [9.55, 1.46, 2.85], [2.86, 1.87, 11.01], [3.79, 1.23, 8.09], [2.37, 9.07, 4.54], [0.03, 1.81, 0.32], [1.91, 4.07, 9.76], [3.97, 6.43, 8.71], [0.03, 3.19, 8.25], [1.23, 10.74, 2.77], [6.24, 6.5, 2.59], [3.95, 0.58, 3.74], [7.01, 6.44, 9.7], [3.2, 4.48, 1.16], [3.41, 7.48, 6.37], [0.03, 5.52, 5.35], [6.84, 9.03, 8.42], [1.05, 6.53, 8.12], [2.04, 6.46, 10.8], [0.06, 8.01, 5.27], [1.02, 4.81, 2.33], [7.95, 4.26, 0.85], [9.36, 5.27, 8.28], [5.14, 9.25, 5.63], [10.33, 7.07, 10.28], [4.2, 3.91, 8.27], [10.69, 10.28, 0.35], [4.72, 6.54, 0.07], [0.85, 7.68, 1.96], [8.54, 1.1, 10.23], [1.23, 8.99, 7.25], [7.32, 7.43, 4.69], [8.18, 5.43, 6.03], [9.5, 7.89, 3.26], [5.71, 9.34, 3.11], [4.84, 6.08, 4.85], [10.1, 9.66, 8.64], [2.85, 9.94, 0.44], [2.39, 6.43, 3.97]], "Zr": [[1.7, 4.45, 4.27], [9.39, 6.79, 5.0], [7.51, 8.23, 2.69], [6.53, 5.77, 0.71], [1.99, 1.26, 4.12], [7.43, 5.33, 7.98], [4.03, 7.89, 4.29], [4.34, 5.6, 6.85], [0.06, 5.28, 9.35], [8.03, 3.03, 2.87], [5.57, 2.4, 7.71], [6.64, 5.31, 4.5], [9.13, 0.52, 1.11]]}}, "density": {"method": "The volume that VASP's r²SCAN+rVV10 gave after the learned potential's quench.", "known_error": "It was 4% from the measured density (root mean square) in 45 oxide glasses and dense films.", "g_per_cm3": 7.27}, "thermal_conductivity": {"method": "Calculated by the harmonic theory of Allen and Feldman, in r²SCAN+rVV10 without spin, by our plane-wave PAW DFT code. That relaxed the cell's atoms again at its volume, to 0.003 eV/Å, and found its force constants by perturbation theory, at 500 eV and Γ. They were interpolated to 4×4×4 wavevectors, with the long-ranged forces of the Born charges. A mode's diffusivity sums its couplings to the others by the heat flux, and we gave that sum's delta function a Gaussian's standard deviation of 1.1 meV, which is four spacings of the lower half of the modes. The modes have Bose–Einstein statistics, and the structure is frozen at every temperature. Anharmonicity, the long free paths of sound waves, any electrons' heat and a film's interfaces are left out.", "known_error": "It usually reads low, and it failed its check on films. For about 55 bulk oxide glasses at room temperature, it gave a median 0.8 of the measured value, and 0.65 to 1.1 for eight in ten. About a quarter of those were measured as diffusivities, which we multiplied by our own heat capacities. For 19 oxide and nitride films the median was 0.8 too, but that range was 0.5 to 1.6, and it predicted the changes between one laboratory's films no better than assuming none. In–Zn and In–Ga–Zn oxides read 0.45 to 0.75, and no oxide of Hf or Zr could be checked. Other temperatures are nearly unchecked, and the cold values can be much lower still, as Si₃N₄'s was at 100 K.", "at_300_k_w_per_m_k": 0.849, "along_x_y_and_z_at_300_k_w_per_m_k": [0.829, 0.847, 0.872], "by_temperature_w_per_m_k": {"100 K": 0.419, "150 K": 0.585, "200 K": 0.706, "250 K": 0.791, "300 K": 0.849, "400 K": 0.921, "500 K": 0.96, "600 K": 0.983}}, "dielectric_response": {"method": "Perturbation theory in r²SCAN+rVV10 by our DFT code, on a shifted 2×2×2 mesh, with the ions' part from the harmonic modes at Γ. One soft mode can dominate that part in a cell.", "known_error": "These weren't themselves checked against measurements. In 356 oxide cells both constants were a median 2% above those of a method in VASP, whose static constant erred by about 25% against measured oxides. That one was 1.6 to 1.8 times too high for five of nine films with much La or Zr, and only 0.4 to 0.6 of the four highest measured constants, those of Nb₂O₅, SrTa₂O₆, LaLuO₃ and a bismuth borate.", "electronic_dielectric_constant": 4.46, "static_dielectric_constant": 21.5, "mean_born_charges_e": {"Hf": 4.94, "La": 4.24, "O": -2.55, "Zr": 5.03}}, "run_times": ["r²SCAN+rVV10 relaxation, perturbation theory with a field and Allen–Feldman sums in our DFT code (101 atoms): 776 s on 16 vCPUs (AMD EPYC)."]}